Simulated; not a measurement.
{"formula": "Tl2TiO3", "space_group": "Pnma", "property": "band gap", "method": {"name": "HSE06, without phonons or spin–orbit coupling, but for the values that name the coupling", "program": "dft", "known_error": "In our tests on 25 oxides of early transition metals to which it gave 2 to 4 eV, HSE06 missed the measured gap, mostly an edge of absorption, by 0.4 eV on average, and was usually too wide."}, "notes": ["HSE06's band edges were sought on its k-mesh, at points where the ground state's bands lie at or near their edges, and where its own levels pointed to a narrower gap. So a place that symmetry doesn't fix is usually taken from those bands, and is only rough.", "The change that spin–orbit coupling makes to the gap is from HSE06 made self-consistent with it.", "Coordinates of k are in the reciprocal axes of the conventional cell."], "values": {"band_gap_eV": 2.82, "gap_type": "indirect", "valence_top_at": "near k = (0.06, 0.19, 0.17)", "conduction_bottom_at": "Γ", "least_direct_gap_eV": 2.86, "least_direct_gap_at": "Γ", "band_gap_with_spin_orbit_eV": 2.72, "least_direct_gap_with_spin_orbit_eV": 2.76}, "structure": {"cell": {"a": 12.559, "b": 3.793, "c": 9.744}, "sites": [["Tl", "4c", 0.1019, 0.25, 0.1393], ["Tl", "4c", 0.1538, 0.25, 0.7628], ["Ti", "4c", 0.4037, 0.25, 0.9645], ["O", "4c", 0.0546, 0.25, 0.4617], ["O", "4c", 0.3036, 0.25, 0.0937], ["O", "4c", 0.3448, 0.25, 0.7938]], "relaxed_in": "r²SCAN", "starting_structure": "a calculated one from the Materials Project"}, "ground_state": {"method": "r²SCAN", "program": "dft", "energy_above_hull_meV_per_atom": 0, "band_gap_eV": 2.36, "band_gap_with_spin_orbit_eV": 2.26, "magnetic_order": "none"}, "run_times": {"this_property": ["HSE06 single point with band energies, 2 runs (24 atoms): 19 s (12 k-points, bands at 2 k-points) and 45 s (24 k-points, bands at 6 k-points) on 16 vCPUs (AMD EPYC).", "HSE06+SOC single point with band energies (24 atoms, 12 k-points, bands at 2 k-points): 6.8 min on 32 vCPUs (Intel Xeon).", "Together these used 3.9 vCPU-hours."]}}